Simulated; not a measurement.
{"formula": "PbI2", "space_group": "P-3m1", "property": "phonon spectrum", "method": {"name": "harmonic phonons by finite displacements in r²SCAN+rVV10", "program": "The DFT code for the forces and phonopy 4.13 for the interpolation, with our own scripts for the force constants and sums", "known_error": "In our tests of r²SCAN on insulators without moments, the highest optical frequency at Γ, without any longitudinal shift, was typically 1.3% from the measured one (91 crystals) and the entropy at 298 K 1.2% (62), with nine in ten within about 6 and 4%, but one soft polar mode was 30% too low."}, "notes": ["The force constants are from frozen waves at 14 distinct wavevectors, on a superlattice that is at least 21 Å across.", "The LO–TO splitting is from Born charges and ε∞ found by perturbation theory with r²SCAN.", "The optical frequencies at Γ are without the shift of the longitudinal modes.", "The sums over the modes are given whether or not the crystal survives to each temperature, and leave out anharmonicity and thermal expansion.", "An instability between the calculated wavevectors could be missed, as could a weak one to a uniform strain.", "The Debye temperature is that of a Debye spectrum with the same mean frequency, and can lie far from the usual one, which rests on the sound waves.", "The dispersion's lines are in the reciprocal axes of the conventional cell, and run from Γ up to the wave that doubles the primitive cell. A point with * is interpolated, which is least sure for the lowest branches, and can make a real mode imaginary. At ζ = 0 the longitudinal modes have their shift for that direction.", "The vibrations are calculated without spin–orbit coupling, which can shift them with such heavy atoms.", "The remaining notes are on the crystal's structure and ground state.", "Without spin–orbit coupling, the gap in r²SCAN+rVV10 of a halide of Tl or Pb is typically about 10% too narrow.", "With spin–orbit coupling a gap in r²SCAN+rVV10 is usually too narrow, so it needn't be nearer the real one than the gap without."], "values": {"has_imaginary_modes": false, "highest_frequency_cm-1": 127, "optical_frequencies_at_gamma_cm-1": [59, 59, 78, 78, 96, 114], "highest_longitudinal_frequency_at_gamma_cm-1": 125, "frequencies_at_zone_boundary_cm-1": {"A": [15, 15, 29, 64, 64, 75, 75, 89, 127], "L": [24, 28, 47, 58, 64, 77, 81, 92, 107], "M": [29, 32, 47, 61, 63, 73, 84, 88, 111]}, "dispersion_cm-1": {"(ζ, 0, 0)": {"ζ = 0": [0, 0, 0, 59, 78, 78, 96, 112, 114], "ζ = 1/8*": [9, 10, 24, 60, 77, 78, 94, 109, 112], "ζ = 1/4*": [20, 21, 40, 62, 72, 75, 90, 96, 112], "ζ = 3/8*": [26, 29, 46, 62, 64, 74, 86, 88, 112], "ζ = 1/2": [29, 32, 47, 61, 63, 73, 84, 88, 111]}, "(ζ, ζ, 0)": {"ζ = 0": [0, 0, 0, 59, 78, 78, 96, 112, 114], "ζ = 1/6": [19, 30, 41, 63, 71, 75, 89, 95, 109], "ζ = 1/4*": [23, 39, 44, 60, 72, 75, 87, 88, 103], "ζ = 1/3": [22, 43, 43, 57, 76, 76, 87, 92, 92], "ζ = 1/2": [29, 32, 47, 61, 63, 73, 84, 88, 111]}, "(0, 0, ζ)": {"ζ = 0": [0, 0, 0, 59, 59, 78, 78, 96, 125], "ζ = 1/8*": [6, 6, 10, 60, 60, 77, 77, 95, 125], "ζ = 1/4*": [11, 11, 19, 62, 62, 76, 76, 93, 126], "ζ = 3/8*": [14, 14, 26, 64, 64, 74, 74, 90, 127], "ζ = 1/2": [15, 15, 29, 64, 64, 75, 75, 89, 127]}}, "density_of_states": {"bin_width_cm-1": 10, "percent_of_modes": [0, 4, 14, 7, 8, 2, 13, 18, 14, 8, 7, 3, 0]}, "mean_frequency_cm-1": 65, "mean_frequency_by_element_cm-1": {"Pb": 58, "I": 69}, "debye_temperature_of_the_mean_frequency_K": 125, "widest_gap_cm-1": 9, "branch_groups": [{"branches": 3, "range_cm-1": [0, 48], "kinetic_energy_percent": {"I": 50, "Pb": 50}}, {"branches": 6, "range_cm-1": [57, 127], "kinetic_energy_percent": {"I": 75, "Pb": 25}}], "zero_point_energy_meV_per_atom": 12.1, "vibrational_free_energy_meV_per_atom": {"50 K": 9, "100 K": -4, "200 K": -45, "298 K": -98, "600 K": -307, "1000 K": -644}, "vibrational_entropy_J_per_K_mol_atoms": {"50 K": 16.1, "100 K": 30.7, "200 K": 47.2, "298 K": 57.1, "600 K": 74.4, "1000 K": 87.1}, "isochoric_heat_capacity_J_per_K_mol_atoms": {"50 K": 18.4, "100 K": 22.9, "200 K": 24.4, "298 K": 24.7, "600 K": 24.9, "1000 K": 24.9}, "isochoric_specific_heat_at_298_K_J_per_g_K": 0.161, "mean_on_site_force_constant_N_per_m": {"Pb": 53, "I": 40}, "rms_displacement_along_one_axis_at_298_K_Å": {"Pb": 0.178, "I": 0.177}, "rms_displacement_along_one_axis_at_0_K_Å": {"Pb": 0.045, "I": 0.05}, "rms_displacement_by_axis_at_298_K_Å": {"Pb": {"c": 0.206, "perpendicular to c": 0.162}, "I": {"c": 0.172, "perpendicular to c": 0.179}}}, "measured": ["The measured heat capacity is 25.8 J/(K·mol of atoms), at 298 K (quoted by the CRC Handbook of Chemistry and Physics, 2000).", "The measured standard entropy is 58.3 J/(K·mol of atoms), at 298 K (quoted by the CRC Handbook of Chemistry and Physics, 2000).", "A measured heat capacity is at constant pressure, and so tends to lie above one at constant volume. It also includes any share of the spins and of the conduction electrons.", "A measured entropy includes any share of the spins and of the conduction electrons, and what expansion adds, which a value at a fixed volume leaves out.", "Measured: Debye temperature 99.4 K (CdI2 type, 298 K, from elastic constants, Hill average of single-crystal elastic constants, Brillouin scattering).", "Measured: Debye temperature 99.4 K (CdI2 type, 298 K, from elastic constants, Hill average from single-crystal constants, Brillouin scattering).", "Measured: heat capacity 77.4 J/(mol K) (298.15 K, evaluated compilation).", "Measured: heat capacity 77.4 J/(mol K) (298 K).", "Measured: heat capacity 77.36 J/(mol K) (298 K).", "Measured on PbI2 (P-3m1): highest zone-centre phonon 93.97 cm⁻¹ (film, Raman spectroscopy).", "Measured: standard entropy 42.3 cal/(mol K), or 59 J/(K·mol of atoms) (single crystal, 298 K).", "Measured: standard entropy 58.279 J/(K·mol of atoms) (single crystal, 298.15 K).", "Measured: standard entropy 175 J/(mol K) (298.15 K, evaluated compilation)."], "structure": {"cell": {"a": 4.56, "c": 7.053}, "sites": [["Pb", "1a", 0, 0, 0], ["I", "2d", "1/3", "2/3", 0.2667]], "relaxed_in": "r²SCAN+rVV10", "starting_structure": "a measured one from the Crystallography Open Database"}, "ground_state": {"method": "r²SCAN+rVV10", "program": "dft", "energy_above_hull_meV_per_atom": 0, "magnetic_order": "none"}, "notes_on_the_results": {"notes": ["The zone's boundary is listed only where a wave doubles the cell. The softest mode there has 54% of its kinetic energy on Pb and 46% on I, and moves the atoms mostly perpendicular to c. Pb moves furthest."]}, "run_times": {"this_property": ["r²SCAN+rVV10 single point, 23 runs: from 9 s (3 atoms, 144 k-points) to 30 s (9 atoms, 48 k-points) on 4 vCPUs (AMD EPYC), summing to 7.4 min.", "r²SCAN+rVV10 single point, 26 runs (18 atoms, 24 k-points): 10 to 24 s each on 16 vCPUs (AMD EPYC), summing to 7.2 min.", "r²SCAN DFPT permittivity and Born charges with their ground state (3 atoms, 144 k-points, further k-points of its own for the field's response): 25 s on 4 vCPUs (AMD EPYC).", "phonopy, phonon spectrum and thermal properties from given force constants (3 atoms): 2 s on 4 vCPUs (Intel Xeon).", "phonopy, phonon density of states from given force constants (3 atoms): 2 s on 4 vCPUs (Intel Xeon).", "phonopy, phonon dispersion from given force constants (3 atoms): 1 s on 4 vCPUs (Intel Xeon).", "Together these used 2.4 vCPU-hours."]}}